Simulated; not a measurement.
{"formula": "Sr2Rh3PtBi4", "space_group": "P-4m2", "property": "electric field gradients and quadrupole couplings", "method": {"name": "r²SCAN+rVV10", "program": "dft", "known_error": "These runs use's own PAW data, which differ from the ground state's."}, "notes": ["Spin–orbit coupling is left out, which can move the gradients at and beside Pt and Bi. In our tests it moved some heavy elements' by next to nothing, and Bi's in Bi₂Se₃ by over half.", "We haven't compared a gradient at Pt with measurement, so the known error doesn't cover it."], "caution": "Some of these results are doubtful; see the notes after them.", "structure": {"cell": {"a": 4.804, "c": 10.464}, "sites": [["Sr", "2g", 0, 0.5, 0.2438], ["Rh", "1a", 0, 0, 0], ["Rh", "2g", 0, 0.5, 0.6211], ["Pt", "1b", 0.5, 0.5, 0], ["Bi", "1c", 0.5, 0.5, 0.5], ["Bi", "1d", 0, 0, 0.5], ["Bi", "2g", 0, 0.5, 0.8743]], "relaxed_in": "r²SCAN+rVV10", "starting_structure": "a calculated one from the Alexandria database"}, "values": {"sites": {"Sr": {"Vzz_1e21_V_per_m2": -0.16, "asymmetry": 0.28, "isotope": "87Sr", "quadrupole_coupling_size_MHz": 1.18, "highest_NQR_line_MHz": 0.195}, "Rh1": {"Vzz_1e21_V_per_m2": 2.18, "asymmetry": 0.0}, "Rh2": {"Vzz_1e21_V_per_m2": -1.56, "asymmetry": 0.07}, "Pt": {"Vzz_1e21_V_per_m2": 7.13, "asymmetry": 0.0}, "Bi1": {"Vzz_1e21_V_per_m2": -30.3, "asymmetry": 0.0, "Vzz_axis": "along c", "isotope": "209Bi", "quadrupole_coupling_size_MHz": 310, "highest_NQR_line_MHz": 51.6}, "Bi2": {"Vzz_1e21_V_per_m2": -33.0, "asymmetry": 0.0, "Vzz_axis": "along c", "isotope": "209Bi", "quadrupole_coupling_size_MHz": 337, "highest_NQR_line_MHz": 56.1}, "Bi3": {"Vzz_1e21_V_per_m2": 12.3, "asymmetry": 0.07, "Vzz_axis": "at right angles to c", "isotope": "209Bi", "quadrupole_coupling_size_MHz": 125, "highest_NQR_line_MHz": 20.8}}}, "ground_state": {"method": "r²SCAN+rVV10", "program": "dft", "energy_above_hull_meV_per_atom": 60, "magnetic_order": "none"}, "notes_on_the_results": {"notes": ["The gradients are for atoms at rest. Vzz is the tensor's principal value of largest size. A coupling is the size of eQVzz/h, for the isotope's tabulated quadrupole moment Q (Stone, IAEA, INDC(NDS)-0833, 2021, and for Bi arXiv:2503.19488). A site's number counts its element's sites in the structure's order.", "By Löwdin's projections in the DFT code, Bi1's p orbital along the axis of Vzz holds 1.23 electrons, and the two across it 1.02 each on average; Bi2's p orbital along the axis of Vzz holds 1.23 electrons, and the two across it 1.02 each on average; Bi3's p orbital along the axis of Vzz holds 1.11 electrons, and the two across it 1.10 each on average. These counts move charge from anions to cations, so they compare only between sites with like neighbours, and to about 0.03 electron. In our tests such counts followed large changes of a gradient, but not always those of about 10%.", "The gradient at Pt is what is left of large parts that cancel.", "At Sr, Rh1, Rh2 and Pt, a coarser mesh of k-points may change the gradient by up to a quarter, or by 0.04 × 10²¹ V/m² where it is small."]}, "run_times": {"this_property": ["r²SCAN+rVV10 single point with electric field gradients (10 atoms, 1,620 k-points): 3.1 min on 4 vCPUs (Intel Xeon).", "r²SCAN+rVV10 single point with electric field gradients on a coarser k-mesh as a check (10 atoms, 768 k-points): 82 s on 4 vCPUs (Intel Xeon).", "r²SCAN+rVV10 single point (10 atoms, 384 k-points): 54 s on 4 vCPUs (AMD EPYC).", "Together these used 21 vCPU-minutes."]}}